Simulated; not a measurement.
{"material": "amorphous Si₆₆Zr₂₃Zn₁₁ oxide", "family": "silicate glasses and oxynitrides", "design": {"base": "Si", "second": "Zn", "second_percent": 11, "third": "Zr", "third_percent": 23, "fourth": null, "fourth_percent": 0, "nitrogen": 0}, "nominal_atomic_percent": {"O": 65.4, "Si": 22.84, "Zn": 3.81, "Zr": 7.96}, "method": "One cell of this glass, which learned potentials quenched from the melt and DFT then relaxed. One cell's values scatter about the glass's. Springs kept the hot anions from pairing. So fast a quench leaves more disorder than a real glass has, and the composition may really crystallise or unmix. VASP then calculated the cells in r²SCAN+rVV10 at one k-point, without spin. A cell counts as relaxed if no force is over 0.15 eV/Å. A learned potential proposes how the ions follow a strain or a field, and directions in which it slides are pinned. That can leave one cell's modulus a fifth too high. The moduli are Voigt's averages, an upper bound. Neighbours are counted within 1.32 times the cation's usual distance to its three nearest anions, and their means are over the cations. The mean bond length averages each kind of bond's median. The formation energy is from the elements' crystals and molecules, whose runs had their own cutoff and k-meshes, with no correction. The electrons' responses are plain r²SCAN's. The spectrum is of independent electrons on a finer mesh, with the empty bands raised by HSE06's shift. Tauc's line is fitted where α is 30,000 to 200,000 per cm, and no gap is given where it ends well below the cells' lowest transitions. The index is at 633 nm, from ε∞ in a finite field, with that spectrum's dispersion.", "check_against_measurements": {"summary": "Against measurements on dense films and bulk glasses of oxides and oxynitrides, this method's mean error, and its root-mean-square error in a change, were: density 1% low and 5% (45 cases); Young's modulus 18% low and 21% (29 cases); index 1% high and 3% (34 cases); dielectric constant κ 3% low and 37% (76 cases); Tauc gap 13% low and 23% (31 cases, and 1 with no value). Over amorphous materials of all sorts, they were 1% high and 2% for 50 bond lengths, and 1% high and 13% for 53 coordination numbers. No formation energy or thermal conductivity was compared.", "properties": {"density": {"bar": "met", "least_change_taken_as_resolved": "12%"}, "Young's modulus": {"bar": "missed, with an error in a change of 21% (23% among films), against a bar of 11% and 64% for predicting no change", "least_change_taken_as_resolved": "26%"}, "refractive index": {"bar": "missed, with an error in a change of 4.1% among films, against a bar of 3.5% and 19% for predicting no change", "least_change_taken_as_resolved": "7%"}, "dielectric constant κ": {"bar": "missed, with an error in a change of 37% (45% among films), against a bar of 15% and 90% for predicting no change", "least_change_taken_as_resolved": "57%"}, "Tauc gap": {"bar": "missed, with an error in a change of 23%, against a bar of 9% and 39% for predicting no change", "least_change_taken_as_resolved": "26%"}, "mean bond length": {"bar": "missed, with an error in a change of 2.7% among films, against a bar of 2% and 22% for predicting no change", "least_change_taken_as_resolved": "4%"}, "mean coordination number": {"bar": "missed, with an error in a change of 13% (15% among films), against a bar of 10% and 69% for predicting no change", "least_change_taken_as_resolved": "17%"}}}, "atoms_in_the_cell": {"O": 66, "Si": 23, "Zn": 4, "Zr": 8}, "density_g_per_cm3": 2.993, "youngs_modulus_gpa": 67.841, "mean_coordination": 4.429, "mean_bond_length_angstrom": 1.807, "formation_energy_ev_per_atom": -2.985, "static_dielectric_constant": 6.243, "refractive_index": 1.618, "tauc_gap_ev": 5.841, "bulk_modulus_gpa": 47.473, "shear_modulus_gpa": 26.882, "electronic_dielectric_constant": 2.57, "hse06_gap_between_levels_at_gamma_ev": 5.323, "failures": [], "structure_from_the_learned_potential": {"cubic_cell_side_angstrom": 11.467, "positions_angstrom": {"O": [[9.302, 7.583, 0.239], [0.778, 4.174, 5.594], [8.262, 1.471, 8.015], [4.232, 9.853, 3.14], [2.176, 10.621, 1.684], [4.911, 6.622, 6.946], [10.942, 7.657, 7.863], [10.131, 3.017, 3.3], [0.223, 0.012, 10.923], [7.463, 3.475, 3.477], [0.584, 3.934, 10.371], [5.844, 4.091, 10.817], [3.968, 6.834, 9.464], [0.982, 8.87, 9.755], [10.113, 2.146, 10.569], [3.892, 0.979, 2.591], [8.224, 4.044, 9.647], [7.175, 8.745, 10.729], [11.184, 0.564, 4.941], [6.872, 8.913, 3.253], [3.168, 8.422, 0.061], [9.673, 10.823, 7.531], [5.417, 10.586, 10.399], [8.972, 4.274, 1.294], [7.446, 10.444, 8.824], [10.941, 2.536, 7.472], [7.607, 0.439, 11.201], [9.107, 7.904, 4.37], [5.638, 8.547, 8.577], [8.278, 3.671, 6.006], [6.136, 11.278, 4.041], [6.133, 10.633, 1.465], [4.43, 1.337, 7.59], [0.934, 10.804, 7.619], [3.656, 3.686, 6.785], [11.346, 6.472, 4.807], [2.237, 11.261, 4.246], [6.022, 3.481, 8.185], [10.606, 6.99, 2.395], [8.762, 7.488, 9.092], [2.535, 1.668, 0.466], [5.147, 1.306, 0.287], [1.159, 2.086, 3.442], [2.789, 11.018, 9.854], [0.77, 4.688, 3.073], [9.712, 5.254, 7.704], [8.103, 1.418, 4.76], [5.873, 2.67, 5.661], [10.59, 5.957, 10.042], [9.105, 5.395, 3.742], [6.396, 5.957, 9.048], [0.184, 8.682, 0.734], [2.528, 5.962, 4.724], [4.266, 5.954, 0.456], [7.204, 11.067, 6.443], [9.674, 9.721, 10.227], [1.915, 6.205, 10.801], [8.663, 10.514, 4.293], [9.357, 9.293, 2.156], [9.761, 0.551, 1.735], [1.842, 1.512, 6.132], [1.762, 1.963, 8.908], [0.084, 3.028, 1.118], [1.777, 4.967, 8.344], [4.228, 3.438, 1.362], [3.235, 4.044, 10.438]], "Si": [[6.346, 9.563, 9.582], [6.605, 4.396, 9.42], [10.007, 6.534, 8.582], [5.24, 6.962, 8.443], [5.804, 10.122, 2.937], [3.947, 1.838, 1.221], [3.11, 11.024, 2.9], [8.708, 8.39, 10.432], [8.878, 4.052, 2.9], [7.449, 11.411, 4.923], [10.282, 8.194, 1.394], [4.423, 4.384, 0.061], [0.236, 3.21, 2.712], [10.058, 6.673, 3.889], [1.076, 5.378, 4.55], [8.142, 11.37, 7.739], [3.421, 6.972, 10.97], [7.336, 2.881, 4.999], [8.471, 9.098, 3.501], [6.102, 0.033, 0.1], [4.989, 2.776, 7.082], [1.888, 4.799, 9.92], [1.266, 1.016, 4.681]], "Zn": [[3.658, 5.595, 6.12], [9.883, 0.872, 3.561], [11.022, 0.661, 6.897], [0.327, 7.336, 10.732]], "Zr": [[0.949, 1.89, 10.865], [10.012, 4.066, 11.08], [9.584, 0.276, 11.377], [11.096, 9.525, 8.507], [9.112, 3.312, 7.736], [2.688, 0.394, 8.136], [1.849, 9.97, 11.304], [1.464, 3.334, 7.171]]}}, "structure_relaxed_by_dft": {"cubic_cell_side_angstrom": 11.432, "positions_angstrom": {"O": [[9.289, 7.627, 0.156], [0.828, 4.213, 5.509], [8.239, 1.438, 7.928], [4.258, 9.822, 3.217], [2.218, 10.619, 1.743], [4.888, 6.495, 6.898], [11.196, 7.495, 7.767], [10.107, 2.985, 3.372], [0.127, 0.016, 11.258], [7.419, 3.431, 3.497], [0.681, 3.886, 10.503], [5.911, 4.15, 10.819], [4.03, 6.819, 9.449], [0.853, 8.911, 9.774], [10.097, 2.132, 10.441], [3.937, 0.995, 2.646], [8.222, 4.013, 9.587], [7.145, 8.651, 10.565], [11.16, 0.506, 4.935], [6.891, 8.894, 3.225], [3.145, 8.456, 11.431], [9.59, 10.713, 7.4], [5.305, 10.496, 10.255], [8.962, 4.241, 1.338], [7.4, 10.406, 8.754], [10.903, 2.537, 7.392], [7.47, 0.414, 11.098], [9.116, 7.871, 4.378], [5.637, 8.496, 8.41], [8.171, 3.718, 6.043], [6.22, 11.316, 3.86], [5.994, 10.479, 1.342], [4.358, 1.337, 7.625], [0.862, 10.785, 7.686], [3.611, 3.68, 6.748], [11.396, 6.496, 4.672], [2.278, 11.226, 4.308], [5.952, 3.473, 8.197], [10.429, 6.866, 2.312], [9.061, 7.706, 8.935], [2.467, 1.873, 0.668], [4.995, 1.238, 0.241], [1.165, 2.057, 3.463], [2.477, 11.324, 10.059], [0.765, 4.637, 2.958], [9.719, 5.242, 7.645], [8.109, 1.428, 4.837], [5.818, 2.617, 5.677], [10.591, 5.897, 10.009], [9.082, 5.328, 3.828], [6.465, 5.962, 8.971], [0.225, 8.587, 0.813], [2.603, 5.908, 4.513], [4.298, 5.992, 0.495], [7.085, 11.01, 6.377], [9.616, 9.852, 10.211], [1.96, 6.195, 10.783], [8.672, 10.471, 4.33], [9.367, 9.269, 2.165], [9.424, 0.634, 1.795], [1.815, 1.503, 6.168], [1.716, 2.051, 8.849], [11.387, 2.869, 1.13], [1.738, 4.938, 8.383], [4.367, 3.457, 1.415], [3.329, 4.055, 10.432]], "Si": [[6.293, 9.503, 9.458], [6.62, 4.396, 9.386], [10.148, 6.489, 8.507], [5.254, 6.903, 8.367], [5.811, 10.08, 2.873], [3.944, 1.882, 1.287], [3.156, 11.008, 2.966], [8.724, 8.479, 10.337], [8.848, 4.004, 2.943], [7.434, 11.391, 4.878], [10.23, 8.144, 1.378], [4.496, 4.416, 0.112], [0.211, 3.137, 2.7], [10.023, 6.62, 3.863], [1.123, 5.363, 4.405], [8.079, 11.306, 7.643], [3.453, 6.986, 10.943], [7.287, 2.869, 5.031], [8.483, 9.073, 3.515], [5.97, 11.415, 0.019], [4.934, 2.766, 7.09], [1.938, 4.752, 9.955], [1.27, 0.993, 4.707]], "Zn": [[3.692, 5.54, 5.934], [9.862, 0.838, 3.573], [10.934, 0.651, 6.888], [0.36, 7.285, 10.705]], "Zr": [[1.024, 1.765, 10.841], [10.06, 4.002, 11.112], [9.46, 0.356, 11.379], [10.982, 9.385, 8.399], [9.079, 3.301, 7.723], [2.601, 0.437, 8.168], [1.726, 9.95, 11.387], [1.439, 3.381, 7.129]]}}, "run_times": ["melt and quench on the learned potential PET-MAD-S 1.6 (with VASP's single points, to correct its pressure), 6 runs (99 to 101 atoms): 6,332 to 6,980 s each on 4 vCPUs (AMD EPYC).", "r²SCAN+rVV10 relaxation in VASP, 6 runs (99 to 101 atoms): 484 to 3,423 s each on 16 vCPUs (AMD EPYC).", "r²SCAN response to a field in VASP, 4 runs (99 to 101 atoms): 1,276 to 2,604 s each on 16 vCPUs (AMD EPYC, Intel Xeon).", "r²SCAN+rVV10 force constants in VASP, 4 runs (99 to 101 atoms): 901 to 1,151 s each on 16 vCPUs (AMD EPYC, Intel Xeon).", "r²SCAN+rVV10 elastic constants in VASP, 6 runs (99 to 101 atoms): 1,491 to 2,845 s each on 16 vCPUs (AMD EPYC, Intel Xeon).", "HSE06 levels in VASP, 4 runs (99 to 101 atoms): 169 to 334 s each on 16 vCPUs (AMD EPYC, Intel Xeon).", "r²SCAN optical spectrum in VASP, 4 runs (99 to 101 atoms): 429 to 939 s each on 16 vCPUs (AMD EPYC, Intel Xeon).", "r²SCAN response to a field in VASP (again, by damped steps, as the Born charges had missed their sum rule), 2 runs (99 to 101 atoms): 1,734 to 1,912 s each on 16 vCPUs (Intel Xeon)."]}